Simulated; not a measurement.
{"what": "the B 1s, Hf 4f and O 1s XPS lines at a defect", "defect": "interstitial B", "place": "1.6 Å from the electrode's outer plane at interface 1", "stack": "orthorhombic Hf₀.₅Zr₀.₅O₂ between TiN(111) electrodes with 5.6 more O per nm²", "series": ["XPS lines: Interstitials at interface 1, in a stack of orthorhombic Hf₀.₅Zr₀.₅O₂ between TiN(111) electrodes with 5.6 more O per nm², by the element"], "model": "The clean cell has 374 atoms and an area of 160 Å², with sides of 15.2 and 10.5 Å. It repeats the electrode and the oxide with no vacuum, so it's a shorted capacitor with two interfaces, whose outer planes of metal are 18.1 Å apart. The electrode is 7 atomic planes of rock-salt TiN(111), ending in Ti. It's strained by +1.6% and +1.3% in the plane, to fit the oxide, which has r²SCAN's lattice. The oxide has 9 O atoms beyond its formula for each interface. Its interior is polarised across the layers, from interface 2 towards interface 1, and its planes of Hf and Zr alternate. From interface 1 to 2, its planes of 12 cations have 20, 24, 25, 24, 24, 24 and 21 O atoms before, between and after them. The oxide's first layer at interface 1 is polarised the other way, which makes a head-to-head wall about 5 Å in, with an extra O atom. The learned potential PET-MAD annealed its faces from 2200 K, with springs that kept the electrode whole and the layers from mixing. r²SCAN took the lowest of 3 such stacks, tried 14 local disturbances on it (none of the last round lowered it by over 0.06 eV), and relaxed its atoms and period. It is one model, and a real interface has many structures. The Zr atoms at the head-to-head wall can trap electrons, which then count in the charge state of a defect beside them.", "method": "XPS binding energies by ΔSCF in VASP 6.6.1, with plane waves to 420 eV and PAW potentials, in the meta-GGA r²SCAN, the meta-GGA LAK and the GGA PBEsol, each self-consistent. A binding energy is the total energy with one core electron taken from one atom, less the ground state's, with the atoms held. The valence electrons relax about the hole. The hole is spherical and has no spin, and the other core electrons are frozen, so there are no multiplets, spin–orbit splittings, satellites or widths. The structures were relaxed beforehand in our DFT code's r²SCAN. The runs have the one k-point (¼, ¼, 0), 0.2 eV of Gaussian smearing and no spin. The electron goes to the Fermi level, so the cell stays neutral. The hole's periodic images are removed by this study's own model of a Gaussian charge between grounded plates, with the oxide's calculated optical permittivity. The metal's electrons screen the hole, partly on its own atom, whose gain is counted in the bands within about 1 eV of the Fermi level. Holes are made only in the metal and within about 5.5 Å of it, since in so small a cell a further one and its images can pull the oxide's conduction band down to the Fermi level. The defect has the lowest form that a search found near its site, from starts that were built by rule or proposed by learned potentials. It's named as it was built, and its bonds show what it became. Only a few of the added and near atoms have a hole. Most near ones were picked for a bond to an added atom or for the largest change of their potential in our DFT code, so they aren't typical. The Fermi level sets its charge. Its own images are removed by that model too, with the static permittivity and a charge that is fitted to the far atoms' levels. The PAW files are B_GW, Hf_sv_GW, N, O, Ti_sv and Zr_sv. Where mixing didn't settle, a run went on by direct minimisation, and any error from FEXCP is that first try's.", "known_errors": "Against measurements, this study's HSE06 values (r²SCAN's at metals) were off on average by 0.32 eV (28.4%) in 55 shifts of atoms at interfaces or defects (with the right sign in 50 of the 51 of 0.3 eV or more), 0.33 eV (12.1%) in 16 shifts between layers (with the right sign in 16 of the 16 of 0.3 eV or more) and 0.42 eV (42% of a typical shift of 1 eV) in 38 lines counted from another element's or from a metal's Fermi level. Our marks are 25% with nine right signs in ten for each of the first two groups, and 0.5 eV for the third. By those, the first misses. Without GeO₂'s values, whose miss led us to change Ge's PAW file, the first group was 0.29 eV (26.6%) off, and the first misses. 49 more measured values have no calculated one. A measured peak's assignment to a bonding is itself often inferred, and some were measured on another shell, as Ga's and Ge's 3d. Of the shifts in the first two groups, O's 12 were 0.50 eV (32.1%) off. As a test of the frozen core, HSE06's shifts between gas molecules were set against all-electron ΔSCF in PySCF: B 1s was, in one shift, 0.33 eV (7%) too large; Hf 4f was, on average over 3 shifts, 0.29 eV (21%) too large; O 1s was, on average over 15 shifts, 0.02 eV (1%) off. The oxide's binding energies include this model's interface dipole, and are probably too high: against 18 measurements, such stacks' barriers for electrons in our DFT code's HSE06 were 0.8 eV off on average (25%) with oxidised interfaces and 1.3 eV (42%) with stoichiometric ones, mostly too low. In r²SCAN, in two stacks on Ru, a 4 × 4 mesh of k-points lowered the metal's line by 0.12 to 0.13 eV, which can be most of a metal atom's shift, and six of the oxide's by up to 0.06 eV (6% of a shift of 1 eV). In four stacks, twice the area moved eight of the oxide's lines by −0.07 to +0.12 eV. It raised most those whose hole draws part of an electron into the oxide, as happens where the barrier is low. ", "notes": ["With the defect, O148 lies 1.8 Å from its own site in the clean stack; the added B375 has taken the site of O148; 13 bonds beyond the defect's own atoms have formed or broken, so the changes include a rearrangement of the stack.", "The oxide's first layer at interface 1 is polarised the other way, which makes a head-to-head wall about 5 Å in, with an extra O atom. The Zr atoms at the head-to-head wall can trap electrons, which then count in the charge state of a defect beside them.", "No value is given where the hole and its periodic images pull an empty level of the oxide down to the Fermi level, and so draw electrons from the metal, which sudden photoemission need not do. That is so in r²SCAN, LAK and PBEsol for Hf299 in the clean stack, Hf303 in the clean stack, Hf308 in the clean stack, O186 in the clean stack and O174 in the clean stack.", "A hole within 3.5 Å of the metal can take much of an electron from it. Its value is then that of this well-screened state, which lies up to about 1 eV under the poorly screened one, may hold only part of the line's intensity, and doesn't count in a mean line. That is so in r²SCAN, LAK and PBEsol for Hf160 in the clean stack and Hf160 with the defect.", "The far atoms' levels can show under 40% of a hole's charge, though it was seen to take little from the metal. Its value is then less sure, and doesn't count in a mean line. That is so in PBEsol for O148 with the defect."], "conventions": "A shift is positive where the binding energy is higher, and counts from a layer's mean line in the clean stack: Hf 4f and O 1s from that of the orthorhombic Hf₀.₅Zr₀.₅O₂. A mean line is that of the layer's regular inner atoms, with their mean initial state and the mean screening of up to three of them. In the oxide they are those 3 to 5.5 Å from the metal, which screens them more than it would a thick film, and so unevenly that this zero is uncertain by a few tenths of an eV. A shift's initial-state part is that of the core's Kohn–Sham level in the ground state, and its final-state part is the rest, which comes from how the hole is screened. Each binding energy is calculated as a difference from the same line in a gas, and put on an absolute scale by the measured B 1s at 202.85 eV in BF₃ (as given in Beach, Lawrence Berkeley Laboratory report LBL-19459, 1985) and O 1s at 539.9 eV in H₂O (as given in Huang, J. Chem. Theory Comput., 20, 7990, 2024). A shift uses no measured value. Bader charges are our DFT code's, in r²SCAN, without the hole. Atoms keep their numbers in the clean stack. A depth counts from the plane that divides two layers, which an interface's own atoms can lie on either side of. Added atoms follow the last. A change is an atom's binding energy with the defect, less its own in the clean stack. Places in Å count from the defect's centre, with z across the layers.", "mean_lines_of_the_clean_stack": [{"line": "Hf 4f", "layer": "orthorhombic Hf₀.₅Zr₀.₅O₂", "inner_atoms": 12, "of_which_a_hole_counts_in_the_mean": 0, "shift_eV": "the zero", "standard_deviation_of_their_initial_state_shifts_in_PBEsol_eV": 0.11}, {"line": "O 1s", "layer": "orthorhombic Hf₀.₅Zr₀.₅O₂", "inner_atoms": 49, "of_which_a_hole_counts_in_the_mean": 1, "shift_eV": "the zero", "O 1s binding energy from the Fermi level, eV": {"r²SCAN": 531.78, "LAK": 531.75, "PBEsol": 531.77}, "standard_deviation_of_their_initial_state_shifts_in_PBEsol_eV": 0.37, "part of the line that is screening by the other layers, in the continuum model, eV": -0.31}], "the_same_atoms_in_the_clean_stack": [{"atom": "Hf160", "place": "2.8 Å into the orthorhombic Hf₀.₅Zr₀.₅O₂ from the electrode's outer plane at interface 1", "bonds_angstrom": {"O174": 1.996, "O176": 2.072, "O147": 2.093, "O184": 2.165, "O183": 2.213, "O148": 2.231, "O364": 2.365}, "bader_charge": 2.67, "Hf 4f binding energy from the Fermi level, less that of gaseous HfF₄ from the vacuum, eV": {"r²SCAN": -8.14, "LAK": -7.98, "PBEsol": -8.16}, "its_gain_of_electrons_with_the_hole_in_r²SCAN": 0.7}, {"atom": "O148", "place": "1.5 Å outside the electrode's outer plane at interface 1", "bonds_angstrom": {"Ti130": 2.138, "Hf160": 2.231, "Hf161": 2.311, "Ti126": 2.341, "Ti131": 2.351}, "bader_charge": -1.44, "O 1s shift, eV": {"r²SCAN": -0.17, "LAK": -0.12, "PBEsol": -0.16}, "parts_of_PBEsol's_shift_eV": {"initial_state": 0.36, "final_state": -0.52}, "O 1s binding energy from the Fermi level, eV": {"r²SCAN": 531.62, "LAK": 531.63, "PBEsol": 531.61}}], "with_the_defect": [{"place": "1.6 Å into the orthorhombic Hf₀.₅Zr₀.₅O₂ from the electrode's outer plane at interface 1", "new_bonds_angstrom": {"Ti126–B375": 2.18, "Ti130–B375": 2.3, "Ti131–B375": 2.31, "O148–Hf157": 2.17, "O148–Hf159": 2.27, "O148–Zr193": 2.65, "O148–B375": 1.49, "Hf160–B375": 2.36, "O174–Zr193": 2.39, "O175–Zr198": 2.17, "O176–Zr200": 2.6}, "broken_bonds_angstrom": {"Ti126–O148": 3.38, "Ti130–O148": 3.58, "Ti131–O148": 2.73, "O145–Hf157": 3.18, "O148–Hf160": 3.13, "Hf160–O183": 3.18, "Zr193–O220": 3.04}, "atoms_with_a_hole": [{"atom": "B375", "which": "added", "place": "1.6 Å into the orthorhombic Hf₀.₅Zr₀.₅O₂ from the electrode's outer plane at interface 1", "bonds_angstrom": {"O148": 1.488, "Ti126": 2.181, "Ti130": 2.298, "Ti131": 2.312, "Hf160": 2.357}, "bader_charge": -0.98, "B 1s binding energy from the Fermi level, eV": {"r²SCAN": 188.12, "LAK": 188.22, "PBEsol": 188.75}, "its_gain_of_electrons_with_the_hole_in_r²SCAN": 0.0}, {"atom": "Hf160", "which": "bonded to the added B", "place": "2.7 Å into the orthorhombic Hf₀.₅Zr₀.₅O₂ from the electrode's outer plane at interface 1", "bonds_angstrom": {"O147": 2.091, "O364": 2.108, "O176": 2.123, "O174": 2.124, "O184": 2.201, "B375": 2.357}, "bader_charge": 2.37, "Hf 4f binding energy from the Fermi level, less that of gaseous HfF₄ from the vacuum, eV": {"r²SCAN": -9.2, "LAK": -9.06, "PBEsol": -9.1}, "its_gain_of_electrons_with_the_hole_in_r²SCAN": 0.64, "change_eV": {"r²SCAN": -1.07, "LAK": -1.09, "PBEsol": -0.94}, "parts_of_PBEsol's_change_eV": {"initial_state": -0.6, "final_state": -0.34}}, {"atom": "O148", "which": "bonded to the added B", "place": "2.6 Å into the orthorhombic Hf₀.₅Zr₀.₅O₂ from the electrode's outer plane at interface 1", "bonds_angstrom": {"B375": 1.488, "Hf157": 2.168, "Hf161": 2.19, "Hf159": 2.273, "Zr193": 2.65}, "bader_charge": -1.51, "O 1s shift, eV": {"r²SCAN": 0.32, "LAK": 0.29, "PBEsol": 0.43}, "parts_of_PBEsol's_shift_eV": {"initial_state": 0.64, "final_state": -0.21}, "O 1s binding energy from the Fermi level, eV": {"r²SCAN": 532.11, "LAK": 532.04, "PBEsol": 532.21}, "its_gain_of_electrons_with_the_hole_in_r²SCAN": -0.01, "change_eV": {"r²SCAN": 0.49, "LAK": 0.41, "PBEsol": 0.59}, "parts_of_PBEsol's_change_eV": {"initial_state": 0.28, "final_state": 0.31}}], "near_atoms_angstrom": {"B375": [0.0, 0.0, 0.0], "O148": [-0.16, 1.04, 1.05], "Ti126": [-1.35, -0.84, -1.49], "Ti130": [1.58, -0.88, -1.42], "Ti131": [0.18, 1.68, -1.58], "Hf160": [0.03, -2.08, 1.1], "Hf161": [2.01, 0.75, 1.19], "O174": [1.01, -0.77, 2.45], "Hf157": [-2.32, 1.03, 1.23], "O360": [1.62, 2.54, -0.13], "O361": [-3.04, 0.12, -0.41], "O146": [-1.55, 2.69, -0.18], "N106": [-1.38, 0.87, -2.67], "N109": [0.15, -1.79, -2.64], "N110": [1.7, 0.84, -2.64], "O364": [1.56, -2.89, -0.11], "O147": [-1.45, -2.95, -0.1]}, "PBEsol's initial-state changes of the near atoms' lines, with no hole, eV": {"O148 1s": 0.28, "Ti126 2p": -0.3, "Ti130 2p": -0.2, "Ti131 2p": -0.35, "Hf160 4f": -0.6, "Hf161 4f": -0.34, "O174 1s": 0.19, "Hf157 4f": 0.17, "O360 1s": 0.01, "O361 1s": 0.11, "O146 1s": -0.26, "N106 1s": -0.08, "N109 1s": -0.04, "N110 1s": -0.05, "O364 1s": 0.31, "O147 1s": -0.06}}], "agreement_of_the_functionals_on_the_changes": {"margin": 0.1, "all methods": {"on_each_atom's_sign": {"agree": 2, "disagree": 0}, "on_each_pair's_order": {"agree": 1, "disagree": 0}}, "LAK against r²SCAN": {"on_each_atom's_sign": {"agree": 2, "disagree": 0}, "on_each_pair's_order": {"agree": 1, "disagree": 0}, "mean_difference": -0.05, "mean_absolute_difference_as_percent_of_the_mean_size": 6.4, "mean_absolute_difference_in_changes_between_atoms_as_percent_of_their_mean_size": 3.8}, "PBEsol against r²SCAN": {"on_each_atom's_sign": {"agree": 2, "disagree": 0}, "on_each_pair's_order": {"agree": 1, "disagree": 0}, "mean_difference": 0.115, "mean_absolute_difference_as_percent_of_the_mean_size": 14.7, "mean_absolute_difference_in_changes_between_atoms_as_percent_of_their_mean_size": 1.9}}, "median minutes for one hole on 32 CPUs, with each functional starting from the last one's orbitals": {"PBEsol": 25.9, "r²SCAN": 18.6, "LAK": 21.4}, "run_times": ["single points of the ground state in VASP, in PBEsol, then r²SCAN, then LAK, 2 runs (374 to 375 atoms): 3,260 to 4,543 s each on 32 vCPUs (AMD EPYC, Intel Xeon).", "single points with a core hole in VASP, in PBEsol, then r²SCAN, then LAK, 11 runs (374 to 375 atoms): 2,903 to 10,112 s each on 32 vCPUs (AMD EPYC, Intel Xeon)."]}